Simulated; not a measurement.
{"formula": "NbMnRhGa", "space_group": "F-43m", "property": "magnetic ground state among collinear orders", "method": {"name": "r²SCAN", "program": "dft", "known_error": "On metals of V to Ni other than oxides and halides in our tests, it told rightly whether a magnet has a net moment or is an antiferromagnet in 82 of 96, made strong magnets' net moments 14% too large on average, and gave moments to 13 of 22 that have no magnetic order. Its competing phases and elements may have used any of our builds. Put on one zero, their energies agreed within 0.13 meV per atom in nine of ten, but about one magnetic run in fifty ended in another state."}, "notes": ["The moments are spins alone, and a site's is that within a sphere whose radius is about 0.4 of its atom's shortest bond.", "Plain r²SCAN's moments in the antiferromagnetic metals that we tested were about right where the measured ones are large, but 1 to 2 μB too high where those are about 2 μB or less. Plain r²SCAN also gives moments, small or large, to many metals that have no magnetic order."], "caution": "Some of these results are doubtful; see the notes after them.", "structure": {"cell": {"a": 6.185}, "sites": [["Nb", "4a", 0, 0, 0], ["Mn", "4c", 0.25, 0.25, 0.25], ["Rh", "4d", 0.75, 0.75, 0.75], ["Ga", "4b", 0.5, 0.5, 0.5]], "relaxed_in": "r²SCAN", "starting_structure": "a calculated one from the Open Quantum Materials Database"}, "values": {"magnetic_order": "antiferromagnetic", "kind_of_order_is_decided_in_this_method": true, "net_moment_μB_per_formula_unit": 0.0, "site_moments_μB": {"Mn": [3.35, -3.35], "Rh": [0.12, -0.12]}, "list_of_orders": [{"order": "the ground state's order (spins opposed in 2/3 of the Mn–Mn pairs at 4.39 Å and none at 6.21 Å)", "energy_meV_per_magnetic_atom": -202}, {"order": "spins opposed in 2/3 of the Mn–Mn pairs at 4.39 Å and 1/3 at 6.21 Å", "energy_meV_per_magnetic_atom": -159}, {"order": "spins opposed in half of the Mn–Mn pairs at 4.39 Å and all at 6.21 Å", "energy_meV_per_magnetic_atom": -86}, {"order": "parallel spins", "energy_meV_per_magnetic_atom": 0}]}, "ground_state": {"method": "r²SCAN", "program": "dft", "energy_above_hull_meV_per_atom": 149}, "notes_on_the_results": {"notes": ["By their coarse meshes of k-points, the list's energies can be several meV off.", "Spins are opposed in 2/3 of the Mn–Mn pairs at 4.37 Å and in none at 6.18 Å. The spins form alternating (100) layers, 3.1 Å apart.", "This is the lowest state found from five collinear starts. The list's distances and energies, per Mn, are from rougher runs with fewer k-points, on the structure relaxed from parallel spins. With the two compared states relaxed and with the full k-points, this state lies 209 meV per Mn below parallel spins.", "In its magnetic order, a distortion strains the crystal by up to 0.4%, which is averaged out in the structure that is given."]}}